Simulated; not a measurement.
{"formula": "LaZn3Sb3", "space_group": "P6_3/mmc", "property": "effective masses", "method": {"name": "r²SCAN+rVV10 without spin–orbit coupling or phonons, as the bare bands' conductivity masses, averaged over each edge's carriers at 300 K", "program": "The DFT code and BoltzTraP2 26.3.1", "known_error": "In our tests on two lead chalcogenides, of whose gaps spin–orbit coupling takes much, masses without it were about four times the measured ones or more."}, "notes": ["A carrier's mass is the harmonic mean over directions.", "The distance to the next band is the least at one k-point, among the states within 0.1 eV of the edge.", "Spin–orbit coupling splits a degenerate valence top, and can make the holes' density-of-states mass lighter.", "The remaining notes are on the crystal's structure and ground state.", "With spin–orbit coupling a gap in r²SCAN+rVV10 is usually too narrow, so it needn't be nearer the real one than the gap without."], "caution": "Some of these results are doubtful; see the notes after them.", "values": {"electron_mass_mₑ": 0.53, "electron_masses_by_direction_mₑ": {"in the ab plane": 0.42, "along c": 1.1}, "electron_density_of_states_mass_mₑ": 1.5, "effective_density_of_conduction_states_at_300_K_per_cm3": 4.6e+19, "conduction_bottom_at": "M", "distance_to_the_next_conduction_band_eV": 0.0, "hole_mass_mₑ": 0.37, "hole_masses_by_direction_mₑ": {"in the ab plane": 0.31, "along c": 0.62}, "hole_density_of_states_mass_mₑ": 0.6, "effective_density_of_valence_states_at_300_K_per_cm3": 1.2e+19, "valence_top_at": "Γ", "distance_to_the_next_valence_band_eV": 0.0}, "structure": {"cell": {"a": 4.463, "c": 21.882}, "sites": [["La", "2a", 0, 0, 0], ["Zn", "2c", "1/3", "2/3", 0.25], ["Zn", "4f", "1/3", "2/3", 0.6275], ["Sb", "2d", "1/3", "2/3", 0.75], ["Sb", "4f", "1/3", "2/3", 0.0896]], "relaxed_in": "r²SCAN+rVV10", "starting_structure": "a guess, made by putting other elements into another crystal's structure, and relaxing or resizing it with learned potentials"}, "ground_state": {"method": "r²SCAN+rVV10", "program": "dft", "energy_above_hull_meV_per_atom": 39, "magnetic_order": "none"}, "notes_on_the_results": {"notes": ["Spin–orbit coupling, which is left out, takes much of HSE06's gap, so the real masses may be far from these, and even several times lighter.", "Two bands meet at the valence top, to within 5 meV.", "With spin–orbit coupling HSE06 leaves little or no gap, so the real crystal may be a semimetal without these band edges.", "The remaining notes are on the crystal's structure and ground state.", "Another structure of this formula, one built by analogy with a form of LaZn₃As₃, in space group Pnma, lies 21 meV per atom below the crystal.", "In r²SCAN+rVV10, a gap as narrow as this crystal's is often half the real one, or less.", "Spin–orbit coupling takes the ground state's density of states at the Fermi level from 0.00 to 0.04 per eV per atom."]}, "run_times": {"this_property": ["r²SCAN+rVV10 single point with band energies, 6 runs (14 atoms, 98 k-points): from 10 s (bands at 24 k-points) to 45 s (bands at 320 k-points) on 16 vCPUs, summing to 2.4 min.", "BoltzTraP2, band interpolation and Boltzmann transport (14 atoms, 7 bands, 341 irreducible k-points): 9 s on 4 vCPUs (Intel Xeon).", "Together these used 38 vCPU-minutes."]}}